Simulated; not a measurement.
{"fragment": "Cl", "formula": "Cl", "covered_by": "SiCl*, 6 in the cell, or 3.9 a nm²", "face": "NbSi₂(10-12)", "about": "Part of a network of reactions for the thermal atomic layer deposition of NbSi2 on itself. The slab was cut from the crystal at rev-vdW-DF2's lattice (a = 4.810, c = 6.607 Å), and is 7.6 Å thick, with its lowest 52% of atoms held and Si outermost. In rev-vdW-DF2 it had the lowest surface energy, by only 1 to 3%, of 24 endings of 6 low-index faces that aren't polar, each in its smallest cell, at chemical potentials midway between those of the film's equilibria with its two neighbouring solids. In rev-vdW-DF2's tests of this slab with Cl, CO and an adatom, a finer k-mesh than the energies' moved an energy of adsorption by up to 0.006 eV (0.5%), a wider cell (where the site was the same) by 0.01 eV (1.0%), and more held layers by 0.03 eV (2.5%), where the percentages are of those energies' mean size.", "method": "Plane-wave PAW DFT in our DFT code. rev-vdW-DF2 made the structures and vibrations, from starts that learned potentials proposed, and r²SCAN+rVV10, optB88-vdW and RPBE are single points on those structures. optB88-vdW is close kin to rev-vdW-DF2, so their agreement shows little. RPBE has no dispersion, so it binds large fragments too weakly, to the slab and to each other. A star marks what is adsorbed. Energies are electronic, with no zero-point energy unless they say so. PET-MAD ran with D3 dispersion. The slab is Nb27Si60, with its lowest 45 atoms held, in a cell of 1.53 nm² by 25 Å, with a dipole correction. Its k-mesh is 2×2 shifted for structures and 3×3 shifted for energies, which are extrapolated from a Gaussian smearing of 0.2 eV. Each energy had a search for lower electronic states. rev-vdW-DF2's also tested for a magnet, and the other methods have spin only where it found one. In a bond or a structure the slab's atoms are marked (s) and the layer's (l), and z is from the slab's highest atom under the layer alone. Atoms count as bonded within 1.22 times the sum of their covalent radii plus 0.1 Å, and hollows of different stacking aren't told apart. Wavenumbers are with the slab held still, so by the reduced mass the stretch of a bond to one of its atoms is too low, by up to about half where that atom is much the lighter. The layer is held still too, so the stretch of a heavy atom's bond to one of its light atoms can be several times too low. The layer's copies are spectators, and whatever the equation names is added to them. Every structure has that same count, which stay whole on the slab but are arranged anew, and its energy is taken against the layer alone, as its own search arranged it, which needn't be the lowest way. What is added can squeeze the spectators into the rest of a small cell, which can cost more than on a wide face at this coverage. Only a metal atom that is added, bare or in a complex, may bond to spectators, and not if one of its ligands is their like. Any other bond to one counts as another species, and so as another step. Whether such a layer would form, or last at a process's temperature, isn't tested here.", "the_layer_alone_in_rev-vdW-DF2": {"copies_by_their_bonds": {"Si to 2 Nb and 2 Si": 6}}, "known_errors": ["Against 9 binding energies of H, O and small molecules on Ru, Rh and Ir, derived from measurements, the mean absolute error was 0.33 eV (29% of the mean size) in rev-vdW-DF2, 0.49 (43%) in r²SCAN+rVV10, 0.33 (29%) in optB88-vdW and 0.29 (25%) in RPBE. In rev-vdW-DF2, all of them were too strong. RPBE's error is mostly that of NH₃ and two alkanes, which it binds too weakly or not at all. In rev-vdW-DF2, 7 differences between them of over 0.2 eV (0.61 on average) were 25% off, and 100% had the right sign. So rev-vdW-DF2 missed our pass mark (0.2 eV and 25%, with differences under 50% off and 85% right in sign). Trends between faces are barely tested. No measured case had a halogen, a precursor or a large ligand, or was on Mo or a compound.", "That check is of clean faces. Among spectators only two values were checked, water's binding among O on Ru and CO's barrier to burning among O on Rh (with 0.44 of a layer, against the measured 0.5), and the mean absolute error was 0.18 eV (20% of the mean size) in rev-vdW-DF2, 0.33 (37%) in r²SCAN+rVV10, 0.18 (21%) in optB88-vdW and 0.27 (30%) in RPBE. These are too few for a pass.", "A lower arrangement may exist. A fragment that is no step's reactant has seldom had such a start.", "Of 161 random states and tops on covered faces, a search twice as long from another seed found one lower by over 0.1 eV for 29 (18%), by 1.12 eV at most, and only a higher one for 25. It found one for 1 of the 2 that had none.", "In 14 random cases with no spin in the narrower cells, VASP's r²SCAN+rVV10 gave the saddles' heights over their two ends within 0.008 eV of this program's on average (1.0% of their mean size), and 0.04 eV at worst."], "search": "The learned potential PET-MAD relaxed 62 starts, and then 32 changes to the lowest. Some were set aside, as a spectator broke up (6 starts); it bonded to a spectator (3 starts). Another learned potential relaxed the lowest again. DFT relaxed 2 of the proposed structures.", "reaction": "Cl(g) → Cl*", "its_energy_eV": {"covered": {"rev-vdW-DF2": -3.31, "r²SCAN+rVV10": -3.43, "optB88-vdW": -3.28, "RPBE": -2.77, "range": "0.66 eV, 21% of their mean size (0.15 eV without RPBE)", "signs": "agree"}, "clean": {"rev-vdW-DF2": -3.73, "r²SCAN+rVV10": -3.81, "optB88-vdW": -3.67, "RPBE": -3.22}}, "rise_from_the_clean_face_eV": {"rev-vdW-DF2": 0.42, "r²SCAN+rVV10": 0.38, "optB88-vdW": 0.39, "RPBE": 0.46, "range": "0.08 eV, 19% of their mean size (0.04 eV without RPBE)", "signs": "agree"}, "in_rev-vdW-DF2": {"bonded": "Cl to 1 Nb and 1 Si", "bonded_on_the_clean_face": "Cl to 1 Nb and 1 Si", "bonds_to_the_slab_Å": {"Cl1–Si(s)": [2.17], "Cl1–Nb(s)": [2.71]}, "bader_charge_e": -0.68, "work_function_eV": {"the_layer_alone": 5.31, "with_it": 5.28}, "wavenumbers_cm-1": "82 136 271", "to_the_nearest_spectators_Å": ["Cl1–Si(l) 3.60", "Cl1–Cl(l) 4.01", "Cl1–Si(l) 5.55"], "structure_Å": "Cl1 0.00 0.00 1.60; Nb(s) -1.09 0.91 -0.71; Si(s) 0.44 -1.23 -0.13; Si(l) -2.98 1.90 0.92; Cl(l) 3.53 -1.71 2.47; Si(l) 0.27 5.50 0.92"}, "run_times": ["a search for a fragment's layers with the learned potential PET-MAD (127 atoms): 4,505 s on 16 vCPUs (AMD EPYC).", "anneals by molecular dynamics, and relaxations with a learned potential, and not DFT (99 atoms): 63 s on one shared H100.", "relaxations with a learned potential, and not DFT, 2 runs (99 to 100 atoms): 1 s each on one shared H100.", "rev-vdW-DF2 relaxation of a slab in our DFT code, 5 runs (99 to 100 atoms): 66 to 106 s each on 16 vCPUs (AMD EPYC, Intel Xeon).", "rev-vdW-DF2 single point on a slab in our DFT code, with a search for lower electronic states, 3 runs (99 to 100 atoms): 71 to 324 s each on 16 vCPUs (AMD EPYC, Intel Xeon).", "a search for a fragment's poses with the learned potential PET-MAD (88 atoms): 86 s on 16 vCPUs (AMD EPYC).", "a search for a fragment's poses among spectators with the learned potential PET-MAD (100 atoms): 233 s on 16 vCPUs (Intel Xeon).", "r²SCAN+rVV10 single point on a slab in our DFT code, with a search for lower electronic states, 2 runs (99 to 100 atoms): 163 to 486 s each on 16 vCPUs (AMD EPYC, Intel Xeon).", "optB88-vdW single point on a slab in our DFT code, with a search for lower electronic states, 2 runs (99 to 100 atoms): 68 to 69 s each on 16 vCPUs (AMD EPYC).", "RPBE single point on a slab in our DFT code, with a search for lower electronic states, 2 runs (99 to 100 atoms): 49 to 75 s each on 16 vCPUs (AMD EPYC, Intel Xeon).", "rev-vdW-DF2 force constants of an adsorbate by finite differences in our DFT code (100 atoms): 190 s on 16 vCPUs (Intel Xeon)."]}